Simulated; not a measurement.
{"formula": "Sr3MgSb2O9", "space_group": "P-3m1", "property": "infrared spectrum", "method": {"name": "r²SCAN, from the harmonic vibrations at Γ and the Born charges", "program": "dft", "known_error": "In our tests of r²SCAN on 200 measured infrared and Raman lines of 41 crystals, half of the frequencies were within 1.6% and nine in ten within 7%, soft ones worst, but no intensity was compared with a measurement."}, "notes": ["By symmetry, the optical modes are 4A1g + 5Eg, seen in Raman spectra alone; 7A2u + 9Eu, seen in infrared spectra alone; and 2A1u + A2g, seen in neither.", "Only a few kinds of bond are examined in naming a mode's motion, so it may also stretch others.", "The lines are at their harmonic, transverse frequencies, and a negative one is imaginary. Stability away from Γ wasn't calculated. Intensities are areas, averaged over directions and for a mole of the formula as it's written. A relative one has the largest as 100, and is null where symmetry forbids the line. Brackets give the direction of the field that is absorbed. Only the main shares of the kinetic energy are given.", "The values leave out spin–orbit coupling.", "The remaining notes are on the crystal's structure and ground state.", "The gap in r²SCAN is typically 20 to 30% too narrow, by our tests."], "caution": "Some of these results are doubtful; see the notes after them.", "values": {"infrared_active_lines": 16, "strongest_line_cm-1": null, "as_calculated_for_the_unstable_structure": {"strongest_line_cm-1": 280, "its_intensity_km_per_mol": 2947, "total_intensity_km_per_mol": 10661, "highest_polar_longitudinal_frequency_cm-1": 807, "lines": [{"frequency_cm-1": -71, "symmetry": "A1u", "relative_intensity": null, "raman_active": false, "kinetic_energy": "O 100%"}, {"frequency_cm-1": -63, "symmetry": "Eu (⊥ c)", "relative_intensity": 0, "raman_active": false, "kinetic_energy": "O 99%"}, {"frequency_cm-1": 77, "symmetry": "A2g", "relative_intensity": null, "raman_active": false, "kinetic_energy": "O 100%"}, {"frequency_cm-1": 97, "symmetry": "A2u (∥ c)", "relative_intensity": 4, "raman_active": false, "kinetic_energy": "Sr 85%"}, {"frequency_cm-1": 99, "symmetry": "Eu (⊥ c)", "relative_intensity": 24, "raman_active": false, "kinetic_energy": "Sr 77%"}, {"frequency_cm-1": 103, "symmetry": "Eg", "relative_intensity": null, "raman_active": true, "kinetic_energy": "Sr 72%, O 17%"}, {"frequency_cm-1": 109, "symmetry": "Eg", "relative_intensity": null, "raman_active": true, "kinetic_energy": "O 63%, Sr 25%"}, {"frequency_cm-1": 119, "symmetry": "A1g", "relative_intensity": null, "raman_active": true, "kinetic_energy": "Sr 94%"}, {"frequency_cm-1": 126, "symmetry": "A2u (∥ c)", "relative_intensity": 19, "raman_active": false, "kinetic_energy": "Sr 68%, O 22%"}, {"frequency_cm-1": 129, "symmetry": "Eu (⊥ c)", "relative_intensity": 24, "raman_active": false, "kinetic_energy": "Sr 79%"}, {"frequency_cm-1": 221, "symmetry": "Eu (⊥ c)", "relative_intensity": 2, "raman_active": false, "kinetic_energy": "O 99%"}, {"frequency_cm-1": 231, "symmetry": "A1u", "relative_intensity": null, "raman_active": false, "kinetic_energy": "O 100%"}, {"frequency_cm-1": 260, "symmetry": "A1g", "relative_intensity": null, "raman_active": true, "kinetic_energy": "Sb 78%, O 18%"}, {"frequency_cm-1": 280, "symmetry": "Eu (⊥ c)", "relative_intensity": 100, "raman_active": false, "kinetic_energy": "O 62%, Sb 33%"}, {"frequency_cm-1": 286, "symmetry": "Eg", "relative_intensity": null, "raman_active": true, "kinetic_energy": "Sb 59%, O 40%"}, {"frequency_cm-1": 292, "symmetry": "A2u (∥ c)", "relative_intensity": 46, "raman_active": false, "kinetic_energy": "O 58%, Sb 26%"}, {"frequency_cm-1": 346, "symmetry": "A2u (∥ c)", "relative_intensity": 0, "raman_active": false, "kinetic_energy": "Mg 50%, O 38%"}, {"frequency_cm-1": 351, "symmetry": "Eu (⊥ c)", "relative_intensity": 1, "raman_active": false, "kinetic_energy": "Mg 67%, O 26%"}, {"frequency_cm-1": 369, "symmetry": "Eg", "relative_intensity": null, "raman_active": true, "kinetic_energy": "O 87%"}, {"frequency_cm-1": 376, "symmetry": "Eu (⊥ c)", "relative_intensity": 3, "raman_active": false, "kinetic_energy": "O 74%, Mg 23%"}, {"frequency_cm-1": 404, "symmetry": "A2u (∥ c)", "relative_intensity": 5, "raman_active": false, "kinetic_energy": "O 65%, Mg 29%"}, {"frequency_cm-1": 426, "symmetry": "A1g", "relative_intensity": null, "raman_active": true, "kinetic_energy": "O 86%"}, {"frequency_cm-1": 579, "symmetry": "Eu (⊥ c)", "relative_intensity": 14, "raman_active": false, "kinetic_energy": "O 100%", "motion": "stretches Sb–O"}, {"frequency_cm-1": 674, "symmetry": "Eg", "relative_intensity": null, "raman_active": true, "kinetic_energy": "O 93%", "motion": "stretches Sb–O"}, {"frequency_cm-1": 703, "symmetry": "A2u (∥ c)", "relative_intensity": 44, "raman_active": false, "kinetic_energy": "O 93%", "motion": "stretches Sb–O"}, {"frequency_cm-1": 715, "symmetry": "Eu (⊥ c)", "relative_intensity": 76, "raman_active": false, "kinetic_energy": "O 92%", "motion": "stretches Sb–O"}, {"frequency_cm-1": 804, "symmetry": "A2u (∥ c)", "relative_intensity": 0, "raman_active": false, "kinetic_energy": "O 98%", "motion": "stretches Sb–O"}, {"frequency_cm-1": 814, "symmetry": "A1g", "relative_intensity": null, "raman_active": true, "kinetic_energy": "O 95%", "motion": "stretches Sb–O"}]}}, "structure": {"cell": {"a": 5.638, "c": 6.935}, "sites": [["Sr", "1a", 0, 0, 0], ["Sr", "2d", "1/3", "2/3", 0.3481], ["Mg", "1b", 0, 0, 0.5], ["Sb", "2d", "1/3", "2/3", 0.8264], ["O", "3e", 0.5, 0, 0], ["O", "6i", 0.1687, 0.8313, 0.674]], "relaxed_in": "r²SCAN", "starting_structure": "a calculated one from the Alexandria database"}, "ground_state": {"method": "r²SCAN", "program": "dft", "energy_above_hull_meV_per_atom": 0, "magnetic_order": "none"}, "notes_on_the_results": {"notes": ["No line or strength counts as a value, since the structure is unstable.", "The Born charges, as means over directions and each element's atoms, are 2.54 for Sr, 2.41 for Mg, 4.63 for Sb and −2.15 for O. A line's dipole needn't follow from the mean Born charges, since their principal values run from −3.72 to −1.54 for O.", "An imaginary frequency means that in r²SCAN the crystal would distort along that vibration. Moving the atoms along the vibration at 71i cm⁻¹ would lower the space group to P321."]}, "run_times": {"this_property": ["r²SCAN DFPT Γ-point phonons, permittivity and Born charges with their ground state (15 atoms, 100 k-points, further k-points of its own for the field's response): 43 s on 16 vCPUs (AMD EPYC)."]}}